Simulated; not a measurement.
{"formula": "SrMoO4", "space_group": "I4_1/a", "property": "sound speeds, the Debye temperature, and rough estimates of the thermal conductivity", "method": {"name": "Christoffel's equation for sound, starting from the crystal as relaxed in SCAN", "program": "VASP 6.6.1", "in_general": "The elastic constants, from strained cells in the ground state's own method, give the speeds and the Debye temperature. Cahill's model gives the conductivity of a glass, and Slack's formula a rough one for the crystal, with no scattering calculated and the anharmonicity guessed from Poisson's ratio. In our test on 51 measured crystals, with r²SCAN's elastic constants, Slack's was typically off by a factor of 2.6, either way. The ground state's own program gives the stresses. Our own scripts fit the elastic constants to them, and apply the published formulas."}, "structure": {"origin_choice": 2, "cell": {"a": 5.391, "c": 11.902}, "sites": [["Sr", "4a", 0, 0.25, 0.125], ["Mo", "4b", 0, 0.25, 0.625], ["O", "16f", 0.1405, 0.0144, 0.707]], "relaxed_in": "SCAN", "starting_structure": "a measured one from the Crystallography Open Database"}, "values": {"longitudinal_sound_speed_of_a_polycrystal_in_km/s": null, "shear_sound_speed_of_a_polycrystal_in_km/s": null, "Debye_mean_of_the_sound_speeds_in_km/s": null, "highest_sound_speed_in_any_direction_in_km/s": null, "lowest_sound_speed_in_any_direction_in_km/s": null, "acoustic_impedance_of_a_polycrystal_in_MRayl": null, "Debye_temperature_from_the_elastic_constants_in_K": null, "least_lattice_thermal_conductivity_at_300_K_by_Cahill's_model_in_W/(m_K)": null, "lattice_thermal_conductivity_at_300_K_by_Slack's_formula_in_W/(m_K)": null}, "notes_on_the_results": {"notes": ["Sound, from the elastic constants by VASP's SCAN: not settled. Two cells with opposite strains lie on average 0.07 meV per atom lower than they would if their stress were linear in the strain, so the stresses give no reliable elastic constants. That happens where the atoms are about to shift off their places, and any strain of that kind tips them."]}, "run_times": {"this_calculation": ["The learned potential PET-OMat, finite-difference Hessian to precondition DFT's relaxation, 5 runs (12 atoms): 13 to 15 s each on 4 vCPUs (AMD EPYC), summing to 71 s.", "VASP, SCAN relaxation in a fixed cell for the elastic constants, 5 runs (12 atoms, 128 k-points): from 4.3 min (5 steps) to 21 min (8 steps) on 16 vCPUs, summing to 49 min.", "Together these used 13 vCPU-hours."]}}